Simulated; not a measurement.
{"formula": "PbTa4O11", "space_group": "R32", "property": "Bader charges", "method": {"name": "r²SCAN, with Bader's analysis of the density", "program": "our DFT code", "known_error": "In our tests on over 100 crystals, our DFT code's and VASP's mean charges of an element differed by 0.01 e in the median, and by about 0.3 e at most, in perchlorates, where our DFT code's match a calculation with all the electrons."}, "notes": ["Sites are numbered by element in the order of the structure's list, and are given only where an element's atoms differ by 0.05 e or more.", "A Bader charge is not an oxidation state: in a salt it's usually smaller, and in an alloy it also counts how the atoms share the space.", "Our own script averages the atoms' charges, and gives any maximum of the density on a bond between two like atoms of a non-metal or metalloid to those atoms.", "The values leave out spin–orbit coupling.", "The remaining notes are on the crystal's structure and ground state.", "In a wide-gap oxide of Ti, V, Nb, Ta, Mo or W, the gap in r²SCAN is typically 0 to 15% below the measured edge of absorption, by our tests."], "structure": {"cell": {"a": 6.245, "c": 36.943}, "sites": [["Pb", "6c", 0, 0, 0.082], ["Ta", "6c", 0, 0, 0.2506], ["Ta", "9d", 0.3683, 0, 0], ["Ta", "9e", 0.6429, 0, 0.5], ["O", "6c", 0, 0, 0.1562], ["O", "6c", 0, 0, 0.3434], ["O", "9d", 0.7511, 0, 0], ["O", "9e", 0.2439, 0, 0.5], ["O", "18f", 0.0257, 0.2687, 0.2811], ["O", "18f", 0.0518, 0.7718, 0.7817]], "relaxed_in": "r²SCAN", "starting_structure": "a measured one from the Crystallography Open Database"}, "values": {"mean_charges_e": {"Pb": 1.53, "Ta": 3.06, "O": -1.25}, "charges_of_unlike_sites_e": {"O1": -1.29, "O2": -1.25, "O3": -1.26, "O4": -1.23, "O5": -1.24, "O6": -1.26}, "mean_basin_volumes_Å3": {"Pb": 21.5, "Ta": 8.9, "O": 13.3}}, "ground_state": {"method": "r²SCAN", "program": "our DFT code", "energy_above_hull_meV_per_atom": 0, "magnetic_order": "none"}, "notes_on_the_results": {"notes": ["The basins leave out 2% of the cell, where the density is under 0.001 electrons per bohr³.", "The remaining notes are on the crystal's structure and ground state.", "The crystal's relaxation began in space group R3 with 32 atoms in the primitive cell, and ended within 0.03 Å of the higher symmetry of space group R32."]}, "run_times": {"this_property": ["Our DFT code, r²SCAN single point with Bader charges (32 atoms, 100 k-points): 26 s on 16 vCPUs (AMD EPYC)."]}}